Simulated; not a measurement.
{"material": "amorphous Hf₇₁Zr₁₁Lu₁₀Al₈ oxide", "nominal_atomic_percent": {"Al": 2.75, "Hf": 24.4, "Lu": 3.44, "O": 65.64, "Zr": 3.78}, "how_its_cells_were_made": "The learned potential PET-MAD-S 1.6 cooled 6 melts of about 99 atoms (starting temperature 4100 to 4500 K) at 90 to 99 K/ps, with its pressure corrected to DFT's, to 45% of their starting temperature, and then to 300 K in a few ps. VASP, in r²SCAN+rVV10 without spin, then relaxed each glass's atoms and volume at 0 K. Springs kept the hot anions from pairing. So fast a quench leaves more disorder than a real glass has, and the composition may really crystallise or unmix.", "cell": "Number 6 of 6. One cell's values scatter about the glass's.", "atoms_in_the_cell": {"Al": 3, "Hf": 24, "Lu": 3, "O": 65, "Zr": 4}, "structure": {"method": "A learned potential's quench, last relaxed in r²SCAN+rVV10 by our DFT code.", "cubic_cell_side_angstrom": 10.74, "positions_angstrom": {"Al": [[1.66, 2.88, 0.03], [9.16, 7.55, 2.94], [1.32, 7.36, 1.85]], "Hf": [[6.97, 10.03, 4.0], [10.08, 1.18, 4.89], [7.38, 2.45, 4.02], [8.98, 5.0, 5.18], [4.47, 2.81, 1.53], [4.54, 4.2, 5.44], [7.04, 9.57, 8.31], [3.82, 9.84, 1.52], [7.04, 0.44, 0.78], [9.88, 1.15, 8.99], [7.66, 6.3, 8.7], [0.02, 4.68, 8.34], [1.24, 9.92, 7.13], [4.93, 4.11, 9.09], [6.66, 8.02, 1.12], [1.19, 9.57, 3.71], [7.29, 4.77, 1.64], [6.1, 7.35, 6.01], [4.1, 0.87, 9.14], [3.56, 7.12, 8.16], [9.34, 8.08, 6.33], [10.0, 1.85, 1.67], [1.81, 2.16, 6.53], [4.28, 6.03, 0.95]], "Lu": [[7.39, 2.64, 7.42], [1.31, 9.25, 10.22], [1.72, 4.1, 3.33]], "O": [[8.09, 0.74, 5.06], [3.05, 6.99, 2.3], [9.4, 2.54, 3.44], [0.06, 0.41, 3.0], [0.77, 5.68, 2.16], [2.08, 0.02, 5.4], [0.14, 5.04, 4.61], [3.99, 7.62, 6.26], [3.69, 2.31, 5.95], [5.22, 10.25, 8.28], [7.78, 4.57, 3.61], [7.98, 0.63, 8.23], [1.82, 7.78, 4.59], [5.64, 0.8, 4.26], [5.55, 4.32, 0.38], [8.95, 7.1, 4.6], [8.58, 8.13, 8.21], [9.45, 5.78, 9.49], [3.37, 9.64, 3.57], [7.59, 6.08, 6.52], [2.84, 5.37, 4.82], [2.46, 8.79, 8.45], [1.17, 2.34, 4.65], [7.93, 8.74, 2.64], [10.73, 10.04, 8.75], [3.14, 10.45, 10.51], [10.03, 5.94, 6.83], [0.03, 1.09, 6.91], [1.27, 3.94, 6.98], [0.55, 8.07, 6.75], [5.33, 5.95, 4.75], [10.74, 8.16, 2.8], [8.86, 1.05, 0.1], [5.95, 7.57, 8.08], [9.02, 3.81, 1.02], [1.84, 9.19, 1.65], [5.87, 9.91, 1.98], [10.32, 9.79, 5.27], [0.9, 4.34, 10.11], [3.95, 3.1, 3.61], [6.28, 3.21, 5.58], [3.22, 4.42, 1.57], [5.93, 6.33, 2.13], [8.84, 3.1, 5.8], [0.74, 7.29, 0.16], [6.38, 2.95, 2.27], [0.58, 1.53, 10.36], [7.2, 9.47, 10.39], [3.55, 1.07, 2.16], [2.44, 0.81, 7.99], [0.99, 2.88, 1.69], [5.42, 1.33, 0.16], [9.54, 3.07, 8.43], [1.88, 6.15, 7.84], [3.93, 5.9, 9.74], [3.35, 2.75, 10.22], [7.41, 9.07, 6.08], [7.82, 0.76, 2.57], [8.72, 6.41, 1.67], [4.42, 4.99, 7.32], [6.93, 6.55, 10.51], [6.88, 4.4, 8.63], [4.67, 8.12, 0.6], [5.63, 8.48, 4.32], [5.29, 2.33, 8.29]], "Zr": [[3.69, 1.06, 4.25], [10.32, 5.43, 0.62], [1.27, 6.22, 5.9], [3.8, 7.41, 4.17]]}}, "density": {"method": "The volume that VASP's r²SCAN+rVV10 gave after the learned potential's quench.", "known_error": "It was 4% from the measured density (root mean square) in 45 oxide glasses and dense films.", "g_per_cm3": 8.44}, "thermal_conductivity": {"method": "Calculated by the harmonic theory of Allen and Feldman, in r²SCAN+rVV10 without spin, by our plane-wave PAW DFT code. That relaxed the cell's atoms again at its volume, to 0.003 eV/Å, and found its force constants by perturbation theory, at 500 eV and Γ. They were interpolated to 4×4×4 wavevectors, with the long-ranged forces of the Born charges. A mode's diffusivity sums its couplings to the others by the heat flux, and we gave that sum's delta function a Gaussian's standard deviation of 1.2 meV, which is four spacings of the lower half of the modes. The modes have Bose–Einstein statistics, and the structure is frozen at every temperature. Anharmonicity, the long free paths of sound waves, any electrons' heat and a film's interfaces are left out.", "known_error": "It usually reads low, and it failed its check on films. For about 55 bulk oxide glasses at room temperature, it gave a median 0.8 of the measured value, and 0.65 to 1.1 for eight in ten. About a quarter of those were measured as diffusivities, which we multiplied by our own heat capacities. For 19 oxide and nitride films the median was 0.8 too, but that range was 0.5 to 1.6, and it predicted the changes between one laboratory's films no better than assuming none. In–Zn and In–Ga–Zn oxides read 0.45 to 0.75, and no oxide of Hf or Zr could be checked. Other temperatures are nearly unchecked, and the cold values can be much lower still, as Si₃N₄'s was at 100 K.", "at_300_k_w_per_m_k": 0.805, "along_x_y_and_z_at_300_k_w_per_m_k": [0.802, 0.812, 0.802], "by_temperature_w_per_m_k": {"100 K": 0.399, "150 K": 0.548, "200 K": 0.662, "250 K": 0.745, "300 K": 0.805, "400 K": 0.88, "500 K": 0.922, "600 K": 0.947}}, "dielectric_response": {"method": "Perturbation theory in r²SCAN+rVV10 by our DFT code, on a shifted 2×2×2 mesh, with the ions' part from the harmonic modes at Γ. One soft mode can dominate that part in a cell.", "known_error": "These weren't themselves checked against measurements. In 356 oxide cells both constants were a median 2% above those of a method in VASP, whose static constant erred by about 25% against measured oxides. That one was 1.6 to 1.8 times too high for five of nine films with much La or Zr, and only 0.4 to 0.6 of the four highest measured constants, those of Nb₂O₅, SrTa₂O₆, LaLuO₃ and a bismuth borate.", "electronic_dielectric_constant": 4.2, "static_dielectric_constant": 18.6, "mean_born_charges_e": {"Al": 2.97, "Hf": 4.94, "Lu": 3.85, "O": -2.45, "Zr": 5.01}}, "run_times": ["r²SCAN+rVV10 relaxation, perturbation theory with a field and Allen–Feldman sums in our DFT code (99 atoms): 1,090 s on 16 vCPUs (AMD EPYC)."]}